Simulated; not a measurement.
{"material": "amorphous SiO₂/largely crystalline HfO₂ with an oxide layer of 75% Ce and 25% Nb", "family": "dipole layers between amorphous silica and largely crystalline hafnia", "design": {"dopant": "Nb", "codopant": "Ce", "share": 75}, "added_cations_1e14_per_cm2": {"Ce": 5.44, "Nb": 1.81}, "method": "Learned potentials made this structure. NEP89 quenched the two films, and PET-MAD relaxed them, and then, with every mass set to 25 u, melted the middle of the stack at 5000 K, held it at 3200 K for 4.5 ps, cooled it to 1400 K in 9 ps and then to 100 K, and relaxed it. r²SCAN at 500 eV (PAW, Γ point, dipole correction) then relaxed it for up to 12 steps, towards 0.12 eV/Å. Atoms tagged 0 stayed where the potentials put them, and those tagged 2 moved as one body. The undoped stacks' and crystalline oxides' values were calculated beforehand in the DFT code, with the same PAW files. A threshold shift is the vacuum step of a blank, which is the same stack with a layer of HfO₂, less this stack's.", "check_against_measurements": "This method missed its check: for six elements, differences between mean shifts were 0.32 V off, where 0.25 was allowed and predicting no change gives 0.44. That supports a large change's direction, and not its size. The other quantities are unchecked. No measured shift was compared for Ce. No measured shift was compared for Nb.", "limits": "There is no silicon channel, gate metal or fixed charge, and the layer was put at the interface by hand. The potentials have no explicit long-range electrostatics. PET-MAD's energies favour large dipoles more than r²SCAN's do, so it probably exaggerates differences between layers. The slab's free faces can set its gap. The melt's height is fixed by an assumed volume for each oxide, which the added thickness mostly repeats.", "note": "This is one small glass. Its step scatters from glass to glass by 0.6 to 1.2 V, depending on the layer, so only the mean of many is a prediction. A state's shares are as the DFT code divides it among the atoms, and another division would give other shares.", "zero_of_the_shifts": "The blank only adds HfO₂ to HfO₂, which should shift nothing, yet its vacuum step lies 0.26 ± 0.05 V from that of the stack with no layer, for an unknown cause. So the zero of these shifts is unsure by about that much, and those from the blank were mostly more negative than the measured ones.", "threshold_shift_of_all_cells_V": {"mean": -0.548, "standard_error": 0.058, "cells": 121, "mean_from_the_stack_with_no_layer": -0.285}, "r2SCAN": {"vacuum_step_hafnia_less_silica_eV": -0.521, "slab_gap_eV": 1.068, "highest_filled_state_shares": {"Si": 0.0, "O": 0.92, "Hf": 0.04, "Ce": 0.03, "Nb": 0.0}, "lowest_empty_state_shares": {"Si": 0.0, "O": 0.03, "Hf": 0.0, "Ce": 0.97, "Nb": 0.0}, "threshold_shift_V": -1.311, "largest_force_left_eV_per_angstrom": 0.088, "dopants": {"Ce": {"effective_coordination_number": 4.66, "oxygen_bond_angstrom": 2.202, "share_of_its_oxygens_on_Si": 0.6, "share_of_its_oxygens_on_Hf": 0.4}, "Nb": {"effective_coordination_number": 4.64, "oxygen_bond_angstrom": 1.907, "share_of_its_oxygens_on_Si": 0.5, "share_of_its_oxygens_on_Hf": 0.3}}, "Si_O_Si_bridges": 37, "oxygens_on_one_Si": 22, "O_O_bonds": 0}, "structure_from_the_learned_potentials": {"cell_angstrom": [10.5, 10.5, 30.0], "elements": "Si O O O O Si O Si O O O O O O O O Si O O O O Si Si O Si Si Si Si O O O O O O O O O Si O O O Si Si O O O Si O Si Si Si Si O O Si O O O O O O O Si Si O O Si Si O Si O O Hf O O O Hf O O Hf O Hf Hf Hf O O O Hf Hf Hf O O O O O O O O O O O Hf O Hf Hf O O O Hf Hf O Hf O Hf O O O O O Hf Hf O O O O O Hf O O O O Hf Hf O Hf O O O O O O O Hf Hf Ce O O O Ce O O O Ce Ce O O Ce O O Ce O O Nb O O Nb O O O", "tags": "1111100110011010000000000111011101111111110010011001101101101011000000012121111111212112121212121221222211211111112122222122211122122111222212221111111111111111111111111", "positions_angstrom": [[2.659, 0.368, 11.177], [7.708, 2.708, 14.729], [8.008, 10.438, 13.054], [7.037, 4.32, 11.722], [4.132, 0.189, 10.485], [8.188, 0.898, 6.965], [1.486, 5.811, 5.316], [6.91, 10.001, 14.146], [0.163, 1.825, 12.748], [5.612, 6.841, 7.312], [10.018, 4.666, 8.575], [5.785, 2.735, 9.976], [9.635, 7.609, 16.02], [2.063, 1.444, 7.936], [2.614, 1.988, 11.197], [3.98, 1.221, 5.987], [5.26, 0.381, 6.558], [0.76, 6.857, 7.631], [5.217, 0.581, 8.158], [10.128, 4.132, 6.069], [8.543, 2.496, 7.291], [6.962, 6.324, 8.111], [1.515, 7.2, 6.225], [6.756, 0.891, 6.153], [4.861, 9.972, 9.267], [6.795, 2.795, 11.262], [0.59, 3.241, 13.334], [8.898, 9.026, 16.368], [9.312, 0.175, 5.99], [0.975, 4.473, 12.281], [2.477, 7.328, 12.235], [8.116, 1.991, 10.911], [3.102, 7.544, 6.439], [10.224, 9.956, 16.216], [6.194, 6.816, 11.867], [5.977, 0.763, 14.639], [6.255, 9.414, 9.85], [4.433, 4.856, 14.451], [1.656, 10.268, 10.053], [10.37, 1.508, 9.581], [6.694, 5.647, 9.554], [6.266, 2.277, 14.133], [1.259, 4.335, 6.029], [4.125, 8.691, 8.573], [1.534, 5.74, 9.917], [7.865, 5.227, 7.245], [2.407, 1.551, 6.306], [3.799, 4.73, 10.614], [1.795, 8.605, 13.065], [0.943, 5.465, 8.452], [9.067, 4.085, 7.324], [7.761, 9.158, 9.282], [6.247, 3.067, 17.482], [0.387, 9.993, 7.855], [8.944, 3.502, 15.378], [8.358, 8.824, 17.874], [1.448, 0.438, 5.61], [9.989, 2.542, 16.186], [8.751, 6.227, 11.459], [7.754, 7.709, 8.544], [6.056, 2.139, 12.536], [8.077, 10.421, 8.31], [7.226, 5.803, 11.106], [6.262, 7.2, 13.451], [0.643, 8.482, 5.672], [5.111, 9.277, 6.233], [0.287, 9.986, 6.232], [4.492, 8.036, 7.117], [2.027, 2.975, 5.572], [0.948, 0.635, 8.856], [1.867, 4.512, 7.532], [8.674, 4.156, 18.918], [8.497, 9.73, 23.146], [5.989, 2.717, 20.666], [4.616, 9.723, 24.632], [2.047, 6.494, 17.209], [10.114, 1.019, 20.503], [1.01, 8.085, 18.922], [8.735, 9.552, 20.918], [2.209, 6.385, 19.256], [6.128, 5.882, 16.774], [4.877, 8.088, 20.555], [0.662, 0.968, 24.243], [2.211, 9.778, 19.255], [7.382, 0.981, 22.863], [8.803, 6.236, 21.122], [3.79, 6.206, 20.918], [5.914, 0.976, 24.256], [1.176, 8.056, 16.279], [3.254, 6.214, 23.152], [6.495, 7.829, 19.414], [1.807, 9.716, 24.67], [7.761, 6.905, 14.0], [4.616, 6.217, 24.633], [3.644, 4.434, 18.848], [1.809, 6.213, 24.67], [2.144, 9.731, 17.139], [7.062, 6.229, 24.684], [1.812, 2.714, 24.669], [1.094, 4.571, 18.891], [4.666, 4.473, 22.668], [0.665, 7.966, 24.247], [4.663, 0.971, 22.671], [0.664, 4.466, 24.246], [2.14, 2.729, 19.257], [2.432, 10.014, 12.504], [4.62, 2.725, 24.625], [0.953, 6.282, 20.853], [7.454, 2.573, 19.253], [10.153, 7.851, 20.54], [0.673, 2.778, 20.656], [4.847, 0.952, 20.53], [5.972, 9.782, 20.955], [9.991, 4.623, 20.405], [9.909, 0.98, 22.659], [3.446, 2.82, 20.971], [9.914, 7.974, 22.663], [4.667, 7.965, 22.674], [9.867, 9.729, 24.617], [5.913, 4.476, 24.258], [8.5, 6.229, 23.152], [6.086, 5.008, 19.212], [7.385, 7.977, 22.866], [7.062, 2.727, 24.678], [7.059, 9.727, 24.675], [0.739, 9.789, 20.703], [4.79, 4.377, 20.602], [6.2, 0.805, 18.985], [2.136, 0.966, 22.855], [9.868, 6.224, 24.625], [8.68, 2.709, 21.016], [8.498, 2.73, 23.147], [3.252, 9.717, 23.153], [3.485, 9.732, 20.997], [7.376, 9.723, 19.422], [0.196, 8.462, 12.835], [9.911, 4.478, 22.662], [2.14, 7.964, 22.862], [7.384, 4.482, 22.867], [2.136, 4.465, 22.857], [8.688, 0.965, 19.078], [9.87, 2.726, 24.619], [5.915, 7.973, 24.26], [3.252, 2.717, 23.148], [9.696, 6.515, 13.401], [9.664, 6.551, 18.928], [2.107, 8.642, 14.644], [7.66, 9.482, 15.487], [1.326, 4.609, 16.222], [1.637, 3.062, 14.56], [9.788, 4.038, 14.027], [3.532, 8.051, 19.085], [3.797, 2.872, 9.655], [1.153, 1.076, 16.356], [2.203, 2.737, 17.183], [8.791, 4.851, 16.23], [7.989, 6.183, 17.94], [3.762, 4.807, 15.956], [5.936, 8.774, 13.668], [9.445, 0.481, 11.506], [0.924, 1.035, 18.787], [3.391, 4.867, 13.228], [5.16, 4.512, 17.455], [5.257, 6.228, 14.258], [5.289, 3.483, 14.581], [2.462, 5.51, 11.67], [0.939, 6.199, 14.894], [3.425, 1.03, 19.125], [8.844, 9.219, 10.447]]}, "structure_after_r2SCAN": {"cell_angstrom": [10.5, 10.5, 30.0], "elements": "Si O O O O Si O Si O O O O O O O O Si O O O O Si Si O Si Si Si Si O O O O O O O O O Si O O O Si Si O O O Si O Si Si Si Si O O Si O O O O O O O Si Si O O Si Si O Si O O Hf O O O Hf O O Hf O Hf Hf Hf O O O Hf Hf Hf O O O O O O O O O O O Hf O Hf Hf O O O Hf Hf O Hf O Hf O O O O O Hf Hf O O O O O Hf O O O O Hf Hf O Hf O O O O O O O Hf Hf Ce O O O Ce O O O Ce Ce O O Ce O O Ce O O Nb O O Nb O O O", "tags": "1111100110011010000000000111011101111111110010011001101101101011000000012121111111212112121212121221222211211111112122222122211122122111222212221111111111111111111111111", "positions_angstrom": [[2.644, 0.295, 11.166], [7.49, 2.828, 14.764], [7.739, 10.524, 13.042], [6.862, 4.48, 11.798], [4.147, 0.208, 10.496], [8.188, 0.898, 6.965], [1.486, 5.811, 5.316], [6.616, 10.137, 14.12], [0.051, 1.766, 12.912], [5.612, 6.841, 7.312], [10.018, 4.666, 8.575], [5.8, 2.804, 9.992], [9.431, 7.853, 15.898], [2.063, 1.444, 7.936], [2.572, 1.914, 11.265], [3.98, 1.221, 5.987], [5.26, 0.381, 6.558], [0.76, 6.857, 7.631], [5.217, 0.581, 8.158], [10.128, 4.132, 6.069], [8.543, 2.496, 7.291], [6.962, 6.324, 8.111], [1.515, 7.2, 6.225], [6.756, 0.891, 6.153], [4.861, 9.972, 9.267], [6.748, 2.942, 11.334], [0.376, 3.273, 13.326], [8.674, 9.253, 16.288], [9.312, 0.175, 5.99], [0.811, 4.351, 12.146], [2.215, 7.256, 12.294], [8.116, 2.194, 11.082], [3.102, 7.544, 6.439], [9.958, 10.223, 16.086], [5.968, 6.963, 11.801], [5.71, 0.919, 14.628], [6.256, 9.419, 9.844], [4.185, 4.984, 14.416], [1.733, 10.23, 9.967], [10.389, 1.48, 9.642], [6.641, 5.691, 9.561], [6.05, 2.428, 14.149], [1.259, 4.335, 6.029], [4.125, 8.691, 8.573], [1.509, 5.774, 9.905], [7.865, 5.227, 7.245], [2.407, 1.551, 6.306], [3.656, 4.616, 10.646], [1.62, 8.596, 13.085], [0.943, 5.465, 8.452], [9.067, 4.085, 7.324], [7.764, 9.156, 9.282], [6.036, 3.345, 17.397], [0.387, 9.993, 7.855], [8.72, 3.716, 15.295], [8.23, 9.04, 17.828], [1.448, 0.438, 5.61], [9.752, 2.836, 16.208], [8.554, 6.403, 11.538], [7.754, 7.709, 8.544], [5.884, 2.298, 12.542], [8.077, 10.421, 8.31], [7.063, 5.941, 11.135], [5.942, 7.371, 13.385], [0.643, 8.482, 5.672], [5.111, 9.277, 6.233], [0.287, 9.986, 6.232], [4.492, 8.036, 7.117], [2.027, 2.975, 5.572], [0.948, 0.635, 8.856], [1.867, 4.512, 7.532], [8.425, 4.422, 18.759], [8.266, 10.004, 23.002], [5.76, 2.998, 20.511], [4.386, 9.998, 24.488], [1.844, 6.718, 17.114], [9.878, 1.271, 20.372], [0.766, 8.364, 18.727], [8.505, 9.828, 20.776], [1.995, 6.647, 19.158], [5.896, 6.125, 16.639], [4.637, 8.367, 20.419], [0.432, 1.243, 24.099], [1.978, 10.053, 19.141], [7.151, 1.256, 22.718], [8.545, 6.511, 20.945], [3.548, 6.483, 20.776], [5.683, 1.25, 24.112], [0.969, 8.318, 16.296], [3.024, 6.488, 23.008], [6.247, 8.112, 19.251], [1.577, 9.99, 24.526], [7.396, 7.09, 14.026], [4.386, 6.492, 24.489], [3.408, 4.685, 18.736], [1.578, 6.488, 24.526], [1.913, 10.019, 17.017], [6.831, 6.504, 24.54], [1.581, 2.989, 24.525], [0.864, 4.829, 18.798], [4.436, 4.748, 22.524], [0.434, 8.241, 24.103], [4.432, 1.246, 22.527], [0.433, 4.741, 24.102], [1.91, 2.982, 19.173], [2.375, 9.918, 12.458], [4.389, 3.0, 24.481], [0.718, 6.59, 20.725], [7.236, 2.815, 19.121], [9.904, 8.124, 20.376], [0.436, 3.036, 20.545], [4.621, 1.227, 20.394], [5.75, 10.054, 20.816], [9.752, 4.896, 20.26], [9.679, 1.255, 22.515], [3.226, 3.084, 20.842], [9.683, 8.249, 22.519], [4.436, 8.24, 22.53], [9.636, 10.004, 24.473], [5.683, 4.75, 24.114], [8.269, 6.504, 23.007], [5.831, 5.35, 19.093], [7.154, 8.252, 22.722], [6.832, 3.002, 24.534], [6.829, 10.002, 24.531], [0.515, 10.037, 20.575], [4.566, 4.647, 20.477], [5.963, 1.071, 18.846], [1.905, 1.241, 22.711], [9.637, 6.499, 24.48], [8.446, 2.979, 20.861], [8.267, 3.005, 23.003], [3.022, 9.992, 23.009], [3.265, 10.004, 20.852], [7.139, 9.996, 19.289], [0.018, 8.586, 12.882], [9.681, 4.752, 22.518], [1.91, 8.239, 22.718], [7.154, 4.757, 22.723], [1.906, 4.74, 22.712], [8.461, 1.218, 18.932], [9.639, 3.0, 24.475], [5.685, 8.248, 24.116], [3.022, 2.992, 23.004], [9.369, 6.7, 13.556], [9.489, 6.745, 18.776], [1.972, 8.681, 14.651], [7.351, 9.619, 15.483], [1.039, 4.826, 16.226], [1.393, 3.203, 14.586], [9.545, 4.101, 13.888], [3.284, 8.324, 18.957], [3.799, 2.797, 9.775], [0.91, 1.343, 16.246], [1.959, 2.999, 17.111], [8.582, 5.154, 15.99], [7.712, 6.445, 17.896], [3.498, 5.002, 15.898], [5.611, 8.946, 13.609], [9.32, 0.509, 11.575], [0.689, 1.291, 18.677], [3.161, 4.784, 13.204], [4.928, 4.774, 17.347], [4.879, 6.404, 14.123], [5.112, 3.666, 14.604], [2.256, 5.464, 11.681], [0.668, 6.314, 14.806], [3.191, 1.292, 18.997], [8.825, 9.25, 10.462]]}, "run_times": ["melt and quench of 2 cells with the learned potential PET-MAD, 64 runs (169 atoms): 2,095 to 5,695 s each on 4 vCPUs (AMD EPYC, Intel Xeon).", "r²SCAN relaxation, 127 runs (169 atoms): 546 to 6,864 s each on 16 vCPUs (AMD EPYC, Intel Xeon).", "HSE06 single point, 4 runs (169 atoms): 672 to 1,962 s each on 16 vCPUs (AMD EPYC, Intel Xeon).", "r²SCAN relaxation, with no result as it passed its time limit: 21,604 s on 16 vCPUs (Intel Xeon)."]}